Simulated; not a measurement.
{"formula": "SrNi4O8", "space_group": "R-3m", "property": "a calculation that gave no result", "of": {"calculation": "a search for hops corrected in HSE06", "settings": {"ion": "Sr", "by": "vacancy", "directions": 1}}, "method": {"name": "a search for hops corrected in HSE06, for the crystal as relaxed in r²SCAN+U (U = 2.4 eV on Ni)", "program": "dft"}, "notes": ["The remaining notes are on the crystal's structure and ground state.", "In our tests on oxides of divalent Mn or Ni, the gap in r²SCAN with a U was mostly too narrow, by up to 1.8 eV.", "r²SCAN+U can choose the wrong magnetic order, or give one to a crystal that really has none."], "caution": "The crystal's structure or ground state is in some doubt; see the notes after the results.", "structure": {"cell": {"a": 5.667, "c": 17.92}, "sites": [["Sr", "3a", 0, 0, 0], ["Ni", "3b", 0, 0, 0.5], ["Ni", "9d", 0.5, 0, 0.5], ["O", "6c", 0, 0, 0.2198], ["O", "18h", 0.1562, 0.8438, 0.1114]], "relaxed_in": "r²SCAN+U (U = 2.4 eV on Ni)", "starting_structure": "a calculated one from the Materials Project"}, "ground_state": {"method": "r²SCAN+U", "program": "dft", "energy_above_hull_meV_per_atom": 38, "magnetic_order": "antiferromagnetic"}, "notes_on_the_results": {"notes": ["No barrier is given for Sr by vacancies, since two of the vacancy's supercells ended in different magnetic states, whose atoms' moments, taken in order of size, differ by up to 0.8 μB. The search ran in the learned potential PET-OMat, in a supercell of 104 atoms that repeats every 11.3 Å, with the crystal's lattice held. The vacancy is made by removing Sr²⁺, against a uniform background charge. The lattice is r²SCAN+U's, and HSE06's own could give another barrier. r²SCAN+U by the DFT code ran first, and put the saddle that seems to limit the path at 0.63 eV, with no correction for the cell's size. That isn't HSE06's value. In PET-OMat the perfect supercell is slightly unstable: relaxed from small random shifts, its atoms end up to 0.19 Å from their sites, and its energy falls by 0.5 meV per atom, or 0.05 eV in all. The hops are those of the distorted supercell, with one of each kind standing for the rest. Energies are counted from the vacancy's lowest form, and the potential's values, in the same supercell, are in brackets. Those values and all of the potential's other figures below come from structures that the potential relaxed and DFT didn't. The hop calculated in HSE06 is one of 5.67 Å along a, with its saddle at 0.31 eV (0.96). The potential's own energies, on structures that it relaxed and DFT didn't, give 0.96 eV in this supercell. Taken as they stand, DFT's give a path in the ab plane at 0.31 eV. That figure fails a check, so it may be far off, and doesn't count as a value. In the supercell the potential has 0.96 eV for the saddle that limits its own easiest path, and on the same structures, with no atom moved, a second potential, MACE-MPA-0, has 0.67 eV.", "The remaining notes are on the crystal's structure and ground state.", "Learned potentials relaxed some other structures of this formula and put them higher, and DFT didn't calculate them, so one may still be lower."]}, "run_times": {"this_calculation": ["PBEsol+U single point, 2 runs (26 atoms, 15 k-points, spin-polarised): 15 s each on 4 vCPUs (AMD EPYC).", "PBEsol+U search for the lowest filling of the orbitals (26 atoms, 15 k-points, spin-polarised, light settings): 3.3 min on 4 vCPUs (AMD EPYC).", "HSE06 single point, 2 runs (26 atoms, 9 k-points, spin-polarised): 2.2 to 2.7 min each on 16 vCPUs (AMD EPYC).", "HSE06 single point, 9 runs (103 atoms, 4 k-points, spin-polarised, charged cell): 85 min to 1.7 h each on 32 vCPUs (AMD EPYC), summing to 14 h.", "r²SCAN+U single point (26 atoms, 9 k-points, spin-polarised): 14 s on 4 vCPUs (AMD EPYC).", "r²SCAN+U single point, 17 runs (103 atoms, 4 k-points, spin-polarised, charged cell): 58 s to 2.3 min each on 16 vCPUs, summing to 25 min.", "The learned potential PET-OMat, relaxations and nudged elastic bands for a vacancy's hops, then single points of the smaller cell in MACE-MPA-0 (103 atoms, at least 1 path, minima and saddles relaxed again with 311 atoms): 14 min on 16 vCPUs (AMD EPYC).", "The learned potential PET-OMat, finite-difference Hessian to precondition DFT's steps, 2 runs (103 atoms): 1.9 to 2.0 min each on 4 vCPUs (AMD EPYC).", "Together these used 458 vCPU-hours."]}}